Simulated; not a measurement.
{"formula": "Na3MoO3N", "space_group": "Pmn2_1", "property": "spin–orbit splittings at the band edges", "method": {"name": "r²SCAN with spin–orbit coupling", "program": "dft", "known_error": "In our tests on 11 semiconductors with no atom heavier than tellurium, r²SCAN's split-off energies were typically 5% under the measured ones (in Carrier and Wei, arXiv:cond-mat/0403409), while its gaps are usually too narrow, and its spin splittings have had only one test against measurement (Sakano et al., arXiv:1205.3005)."}, "notes": ["The bands, and so the gap, were made self-consistent with spin–orbit coupling, with no atom moved.", "Coordinates of k are in the reciprocal axes of the conventional cell.", "The remaining notes are on the crystal's structure and ground state.", "In a wide-gap oxide of Ti, V, Nb, Ta, Mo or W, the gap in r²SCAN is typically 0 to 15% below the measured edge of absorption, by our tests."], "values": {"r²SCAN_gap_without_the_coupling_eV": 4.16, "r²SCAN_gap_with_the_coupling_eV": 4.16, "valence_top_at": "near k = (0, 0.5, 0.33)", "conduction_bottom_at": "Γ", "valence_spin_splitting_meV": 0, "conduction_spin_splitting_meV": 0, "conduction_spin_splitting_coefficient_α_eV_Å": "under 0.05"}, "structure": {"cell": {"a": 7.281, "b": 6.204, "c": 5.554}, "sites": [["Na", "2a", 0, 0.1697, 0], ["Na", "4b", 0.2433, 0.329, 0.4977], ["Mo", "2a", 0, 0.8282, 0.4869], ["O", "2a", 0, 0.1101, 0.585], ["O", "4b", 0.208, 0.6875, 0.5868], ["N", "2a", 0, 0.8251, 0.1758]], "relaxed_in": "r²SCAN", "starting_structure": "a measured one from the Crystallography Open Database"}, "ground_state": {"method": "r²SCAN", "program": "dft", "energy_above_hull_meV_per_atom": 0, "magnetic_order": "none"}, "notes_on_the_results": {"notes": ["Without the coupling, neither edge is a threefold level that lies clear of the other bands, so no split-off energy is given.", "Spins at the valence edge: the band's two branches lie within 1 meV of each other. The edge lies 0.189 Å⁻¹ from the zone-boundary point k = (0, 0.5, 0.5), where time reversal makes them meet, and 49 meV higher than the band there. That is more than the splitting, so the edge has been moved by something else, and no linear coefficient describes it.", "Spins at the conduction edge: the band's two branches lie within 1 meV of each other. Near Γ they have no splitting that is linear in k, or one with a coefficient under 0.05 eV Å. The fit gives about 0.021, which is too small to be resolved here."]}, "run_times": {"this_property": ["r²SCAN+SOC single point with band energies (16 atoms, 36 k-points, with a search for the band edges over many further k-points): 35 s on 16 vCPUs (AMD EPYC)."]}}